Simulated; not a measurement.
{"formula": "YAuS2", "space_group": "R-3m", "property": "point defect", "of": {"defect": "Y on Au's site"}, "method": {"name": "HSE06 supercell at one k-point, with the atoms held where r²SCAN+rVV10 left them after a search in PBEsol, and corrected for its size", "program": "VASP 6.6.1, with our DFT code for the band gap and the permittivities, and pydefect 0.10.1 for the correction"}, "notes": ["Charges from +2 to 0 were calculated, in a supercell of 48 atoms whose images lie 11.2 Å apart. There, at one mean-value k-point, away from Γ, VASP relaxed nine defect structures with PBEsol, and then, with r²SCAN+rVV10, the best at each charge that the defect held. A relaxation stops, often at its first step in the second functional, once it is predicted to gain under 4 meV more in the first or 8 meV in the second, and that gain is counted. One that runs out of steps may have up to 50 meV left. The size correction (after Kumagai and Oba) uses a static permittivity of 9.0 to 10.0 by axis.", "Only the nearest neighbours are listed, so longer bonds may be left out.", "The remaining notes are on the crystal's structure and ground state.", "The gap in r²SCAN+rVV10 is typically 20 to 30% too narrow, by our tests.", "With spin–orbit coupling a gap in r²SCAN+rVV10 is usually too narrow, so it needn't be nearer the real one than the gap without."], "caution": "Some of these results are doubtful; see the notes after them.", "structure": {"cell": {"a": 4.06, "c": 22.081}, "sites": [["Y", "3a", 0, 0, 0], ["Au", "3b", 0, 0, 0.5], ["S", "6c", 0, 0, 0.3968]], "relaxed_in": "r²SCAN+rVV10", "starting_structure": "a calculated one from the Alexandria database"}, "values": {"host_band_gap_eV": 2.76, "stable_charges": [2, 0], "further_charges_may_be_stable": true, "transition_levels": [{"charges": "+2/0", "above_valence_band_eV": 1.6, "below_conduction_band_eV": 1.16}]}, "ground_state": {"method": "r²SCAN+rVV10", "program": "our DFT code", "energy_above_hull_meV_per_atom": 78, "magnetic_order": "none"}, "notes_on_the_results": {"notes": ["VASP then ran HSE06 on four of the defect's structures and on the perfect cell, with the atoms held. Those are the states that were stable in r²SCAN or might become so, and the hybrid hasn't tested any other charge. The valence-band top is the perfect cell's highest level, moved by r²SCAN's step from its k-point to the true top, and the gap of 2.8 eV is HSE06's by our DFT code. These values leave out spin–orbit coupling, which narrows the ground state's gap by 0.18 eV.", "As the Fermi level rises through the gap, the defect's charge goes from +2 to 0. (+2/0) lies 1.60 eV above the valence-band top and 1.16 eV below the conduction-band bottom. It takes more than one electron at once (negative U), and there the charge +1 lies 0.11 eV higher. No negative state was found to be stable in the gap.", "Counting from the valence-band top, the study from r²SCAN+rVV10's energies, in the same gap, has (+2/+1) at 1.36 eV; (+1/0) at 1.51 eV.", "At a charge of +2, it has 2 S at 2.59 to 2.66 Å and 2 Au at 2.89 Å, where Au had 2 S at 2.28 Å, and lies 1.6 Å off the site. At a charge of 0, it has 2 S at 2.62 Å and 3 Au at 2.76 to 3.01 Å, where Au had 2 S at 2.28 Å, and lies 1.3 Å off the site, and one Au atom has moved 1.6 Å towards the defect's site.", "No run was made at a negative charge, since the search stops where PBEsol shows no level of the defect's own for more electrons, so such a state isn't ruled out.", "HSE06 often makes so wide a gap too narrow, by a few tenths of an eV or, in the widest, by over 2 eV, so levels may lie further from one edge or both than is given, and one just inside the true gap may be missed.", "The remaining notes are on the crystal's structure and ground state.", "Another structure of this formula, one built by analogy with a form of YCuS₂, in space group Pnma, lies 37 meV per atom below the crystal."], "on_the_method": {"known_error": "This sort of defect wasn't checked systematically, but donors' levels deeper than 0.1 eV were 0.3 eV from measured ones on average, and anion vacancies' 0.5 eV."}}, "run_times": {"this_property": ["Our DFT code, r²SCAN single point, 2 runs (4 atoms): 4 s (100 k-points) and 7 s (400 k-points) on 4 vCPUs (AMD EPYC).", "Our DFT code, r²SCAN single point with band energies, 4 runs (4 atoms): from 5 s (100 k-points, bands at 18 k-points) to 7 s (196 k-points, bands at 4 k-points) on 4 vCPUs, summing to 24 s.", "Our DFT code, HSE06 single point with band energies (4 atoms, 100 k-points, bands at 4 k-points): 24 s on 16 vCPUs (Intel Xeon).", "Our DFT code, r²SCAN DFPT Γ-point phonons, permittivity and Born charges with their ground state (4 atoms, 196 k-points, further k-points of its own for the field's response): 47 s on 4 vCPUs (Intel Xeon).", "pydefect, finite-size charge corrections, 17 runs: 2 to 4 s each on 4 vCPUs, summing to 43 s.", "Its runs, timed or not, include those on the perfect crystal, and the semilocal search for the defect's structures."]}}